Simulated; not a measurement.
{"formula": "ZrTa2N", "space_group": "P4/nmm", "property": "phonon-limited electrical resistivity", "method": {"name": "Harmonic phonons and their coupling to the electrons by linear response in PBEsol, with spin–orbit coupling, and then the Boltzmann equation, whose result our own script scales to the converged plasma energy", "program": "dft", "known_error": "In our tests on 16 heavy metals it gave 0.6 to 1.3 times the measured resistivities, and typically 0.85 times."}, "notes": ["The mesh of phonons stands for a supercell 11 Å wide. The electrons' smearing of 0.4 eV, with which the phonons were calculated, can hide a weak charge-density wave. For the sums over the Fermi surface, the phonons and their coupling were interpolated onto a much denser mesh.", "The resistivity that is given without an axis is the inverse of the conductivity's mean over directions, the mean free path is a mean too, and the plasma energy a root mean square.", "In our tests on 19 superconductors, which were without spin–orbit coupling, λ in PBEsol missed the value inferred from experiment by a factor of 1.4 on average.", "It's in PBEsol since we don't run r²SCAN's linear response with spin–orbit coupling."], "caution": "Some of these results are doubtful; see the notes after them.", "structure": {"origin_choice": 2, "cell": {"a": 3.323, "c": 11.156}, "sites": [["Zr", "2c", 0.25, 0.25, 0.0991], ["Ta", "2c", 0.25, 0.25, 0.4263], ["Ta", "2c", 0.25, 0.25, 0.7122], ["N", "2c", 0.25, 0.25, 0.8998]], "relaxed_in": "r²SCAN", "starting_structure": "a calculated one from the Alexandria database"}, "values": {"resistivity_300K_microohm_cm": 32, "resistivity_by_axis_300K_microohm_cm": {"a": 26, "c": 53}, "resistivity_rise_300K_percent_per_K": 0.37, "resistivity_77K_microohm_cm": 5.1, "resistivity_of_8nm_wire_along_best_of_three_axes_300K_microohm_cm": 39, "current_weighted_mean_free_path_300K_nm": 4.3, "drude_lifetime_300K_fs": 8.5, "electronic_thermal_conductivity_by_wiedemann_franz_300K_W_per_m_K": 23, "plasma_energy_eV": 4.3, "plasma_energy_by_axis_eV": {"a": 4.7, "c": 3.2}, "root_mean_square_fermi_speed_1e6_m_per_s": 0.41, "states_of_both_spins_at_fermi_level_per_eV_per_atom": 0.62, "electron_phonon_coupling_lambda": 0.48, "transport_electron_phonon_coupling": 0.53, "phonon_energy_below_which_half_of_the_transport_coupling_lies_meV": 15, "phonon_energy_below_which_half_of_the_resistivity_at_77K_lies_meV": 13}, "ground_state": {"method": "r²SCAN", "program": "dft", "energy_above_hull_meV_per_atom": 36, "magnetic_order": "none"}, "notes_on_the_results": {"notes": ["The values aren't for the structure given, but for the one to which it relaxes again in PBEsol without spin–orbit coupling, where its volume is 2.2% smaller.", "In μΩ cm, the resistivity is 1207 times the transport coupling, λ_tr, over the square of the plasma energy in eV, times 0.94 for how fully 300 K excites the phonons, and times 0.95 for the rest: the current favours the states that scatter least, and the bands change within kT of the Fermi level. The rise with temperature and the value at 77 K are by Ziman's formula, which at 77 K lay 10 to 80% above the full Boltzmann equation in our tests.", "The wire is a square one along a, the best of three directions at right angles, whose walls scatter every electron diffusely. Wires in other directions may differ: in our two tests on cubic metals, they gave up to 7% more in NiAl, and about twice as much in ReO₃.", "The mean free path isn't scaled to the converged plasma energy, and its convergence with the mesh for the Fermi surface wasn't checked. With an eighth of the points on the mesh for the Fermi surface, the resistivity comes out 1% lower, and the wire's differs by 6%. The full mesh's density of states is within 3% of the converged one. The phonons' own mesh wasn't refined. At q = (0, 0, 0.5), q = (0.5, 0, 0.5) and q = (0.5, 0.5, 0.5) in the reciprocal axes of the cell that is given, where a distortion would double the primitive cell, the phonons are merely interpolated, so an instability there could be missed."]}, "run_times": {"this_property": ["PBEsol single point, 2 runs (8 atoms): 5 s (72 k-points) and 5 s (726 k-points) on 4 vCPUs.", "PBEsol relaxation (8 atoms, 324 k-points, 6 steps): 8 s on 16 vCPUs (Intel Xeon).", "PBEsol relaxation (8 atoms, 726 k-points, 4 steps): 12 s on 4 vCPUs (Intel Xeon Platinum 8488C).", "PBEsol+SOC DFPT electron–phonon coupling with its ground state, Boltzmann resistivity and Eliashberg equations (8 atoms, 432 k-points, 16-point q-mesh, 8,192-point fine k- and q-mesh): 91 min on 60 vCPUs (AMD EPYC).", "Together these used 91 vCPU-hours."]}}